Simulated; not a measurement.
{"formula": "DyRh3Si2", "space_group": "P6/mmm", "property": "plasma frequency and Fermi velocity", "method": {"name": "r²SCAN", "program": "Our DFT code and BoltzTraP2 26.3.1", "known_error": "In our tests on 28 metals, its plasma frequencies missed the measured ones by 13% in the median and were mostly too high, most of all in the magnets Fe and FeSn, at 1.7 and 2.6 times the measured."}, "notes": ["BoltzTraP2 interpolated the bands from 1159 irreducible k-points. The sums over the Fermi surface are at 300 K, without spin–orbit coupling. The plasma frequency is Drude's, unscreened. All electrons are taken to have one mean free path λ, which isn't calculated. Correlations that make electrons heavier are left out.", "The remaining notes are on the crystal's structure and ground state.", "A real form can lie above another if it is made at high pressure or temperature. DFT can also misrank two forms, as r²SCAN puts rutile above anatase, and hcp Co above bcc.", "Dy is calculated as trivalent, with its 4f electrons held in the core, so their moment and levels are left out. Its PAW file is pslibrary's, regenerated with an added f projector that was set by agreement with VASP."], "values": {"plasma_frequency_eV": 4.96, "rms_fermi_velocity_1e5_m_per_s": 7.96, "resistivity_times_mean_free_path_1e-16_ohm_m2": 17.2, "lowest_plasma_frequency_eV": 2.82, "highest_plasma_frequency_eV": 7.6, "resistivity_times_mean_free_path_along_best_axis_1e-16_ohm_m2": 8.03, "resistivity_times_mean_free_path_along_worst_axis_1e-16_ohm_m2": 40.0}, "structure": {"cell": {"a": 5.486, "c": 3.638}, "sites": [["Dy", "1a", 0, 0, 0], ["Rh", "3g", 0.5, 0, 0.5], ["Si", "2c", "1/3", "2/3", 0]], "relaxed_in": "r²SCAN", "starting_structure": "a calculated one from the Materials Project"}, "ground_state": {"method": "r²SCAN", "program": "our DFT code", "energy_above_hull_meV_per_atom": 52, "magnetic_order_without_4f_moments": "none"}, "notes_on_the_results": {"notes": ["The plasma frequency is 2.82 eV in the ab plane and 7.60 along c, with a root mean square of 4.96. On their own k-mesh, these sums have 0.23 states per eV and atom at the Fermi level.", "The resistivity times λ is 40.0 × 10⁻¹⁶ Ω m² in the ab plane and 8.03 along c, with a harmonic mean of 17.2.", "The remaining notes are on the crystal's structure and ground state.", "The crystal lies 52 meV per atom above another structure of this formula, one built by analogy with a form of YRh₃Si₂, in space group Imma."]}, "run_times": {"this_property": ["Our DFT code, r²SCAN single point with band energies, 5 runs (6 atoms, 539 k-points): from 8 s (bands at 84 k-points) to 20 s (bands at 320 k-points) on 4 vCPUs (AMD EPYC), summing to 68 s.", "Our DFT code, r²SCAN single point with band energies, 2 runs (6 atoms, 539 k-points): 10 s (bands at 429 k-points) and 14 s (bands at 1,159 k-points) on 16 vCPUs (AMD EPYC).", "BoltzTraP2, band interpolation and Boltzmann transport, 4 runs (6 atoms, 4 bands): from 8 s (190 irreducible k-points) to 16 s (1,159 irreducible k-points) on 4 vCPUs (AMD EPYC), summing to 43 s.", "Together these used 14 vCPU-minutes."]}}